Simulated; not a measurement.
{"formula": "Ag5Zn6", "space_group": "Immm", "property": "relaxed structure and formation energy", "method": {"name": "r²SCAN", "program": "dft", "known_error": "On alloys and other crystals with few anions or none in our tests, it missed measured formation enthalpies by 0.05 eV per atom and volumes by 1.5% on average. Its competing phases and elements may have used any of our builds. Put on one zero, their energies agreed within 0.13 meV per atom in nine of ten, but about one magnetic run in fifty ended in another state."}, "notes": ["The hull is built from a list of measured and predicted phases of these elements, in the same method. Most of those were relaxed by a learned potential and then loosely by DFT, which in a few left the potential's cell as it was.", "In our tests the cohesive energies of 22 transition metals missed by 0.4 eV per atom on average, and a compound carries its elements' errors in proportion.", "The states at the Fermi level are averaged over about 0.1 eV.", "A label such as Ag1 counts that element's sites, in the structure's order.", "The formation energy is relative to fcc Ag and hcp Zn."], "structure": {"cell": {"a": 4.327, "b": 6.602, "c": 12.288}, "sites": [["Ag", "2a", 0, 0, 0], ["Ag", "4i", 0, 0, 0.3099], ["Ag", "4j", 0.5, 0, 0.1576], ["Zn", "4h", 0, 0.2047, 0.5], ["Zn", "8l", 0, 0.289, 0.1441]], "relaxed_in": "r²SCAN", "before_relaxation": {"source": "a calculated one from the Alexandria database", "space_group": "C2/m", "cell": {"a": 13.553, "b": 6.489, "c": 4.383, "beta": 107.64}, "sites": [["Ag", "2a", 0, 0, 0], ["Ag", "4i", 0.1637, 0, 0.6669], ["Ag", "4i", 0.3175, 0, 0.317], ["Zn", "4h", 0, 0.2848, 0.5], ["Zn", "8j", 0.1474, 0.2788, 0.1494]]}}, "values": {"formation_energy_eV_per_atom": -0.002, "energy_above_hull_meV_per_atom": 49, "cohesive_energy_eV_per_atom": 2.11, "band_gap_eV": 0.0, "states_at_fermi_level_per_eV_per_atom": 0.25, "unenhanced_sommerfeld_coefficient_mJ_per_K2_per_mol_of_atoms": 0.6, "density_g_per_cm3": 8.81, "volume_Å3_per_atom": 15.96, "magnetic_order": "none", "dimensions_of_bonding": 3, "is_polar": false, "nearest_neighbours_Å": {"Ag–Zn": 2.6}, "neighbours": {"Ag1": "8 Zn (4 at 2.60 and 4 at 2.91 Å) and 4 Ag at 2.90 Å [cuboctahedron]", "Ag2": "8 Zn (4 at 2.63, 2 at 2.70 and 2 at 2.79 Å) and 2 Ag at 2.86 Å", "Ag3": "8 Zn (2 at 2.75, 2 at 2.81 and 4 at 2.89 Å) and 4 Ag (2 at 2.86 and 2 at 2.90 Å)", "Zn1": "6 Ag (2 at 2.70, 2 at 2.75 and 2 at 2.91 Å) and 5 Zn (1 at 2.70 and 4 at 2.80 Å)", "Zn2": "7 Ag at 2.60 to 2.89 Å and 3 Zn (1 at 2.79 and 2 at 2.80 Å)"}, "lowest_mixture_of_other_formulas": [{"formula": "Ag6Zn7", "space_group": "R-3m", "share_of_atoms": 0.946, "formation_energy_eV_per_atom": -0.052, "structure_is_from": "Alexandria"}, {"formula": "AgZn2", "space_group": "Fd-3m", "share_of_atoms": 0.054, "formation_energy_eV_per_atom": -0.048, "structure_is_by_analogy": true}], "energy_above_that_mixture_meV_per_atom": 49}, "notes_on_the_results": {"notes": ["DFT reaches this structure both by itself and after a learned potential has taken the relaxation's first steps. No distortion of lower symmetry was looked for, except any that an order of spins or orbitals brings, so the crystal may be unstable against one.", "The crystal's relaxation began in space group C2/m with 11 atoms in the primitive cell, and ended within 0.03 Å of the higher symmetry of space group Immm.", "Another structure of this formula, one from Alexandria in space group C2/m, lies 2 meV per atom above the crystal, which counts as a tie, and has nearly the same volume.", "No lower state came from starting with parallel spins."]}, "run_times": {"relaxation_and_ground_state": ["The learned potential PET-MAD, first guess at the structure, which DFT may not use (11 atoms): 12 s on 4 vCPUs (Intel Xeon).", "r²SCAN single point, 5 runs (11 atoms): from 7 s (48 k-points, spin-polarised) to 84 s (192 k-points, spin-polarised, light settings) on 4 vCPUs, summing to 2.4 min.", "r²SCAN relaxation, 4 runs (11 atoms): from 13 s (75 k-points, 4 steps) to 1.7 min (224 k-points, 12 steps) on 4 vCPUs, summing to 4.3 min.", "r²SCAN relaxation (11 atoms, 480 k-points, 7 steps): 32 s on 16 vCPUs (AMD EPYC).", "r²SCAN single point with band energies (11 atoms, 240 k-points, bands at 381 k-points): 43 s on 4 vCPUs (AMD EPYC 9R45).", "Together these used 39 vCPU-minutes."]}}